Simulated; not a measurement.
{"formula": "K3Nb(O2)4", "space_group": "I-42m", "property": "Bader charges", "method": {"name": "r²SCAN, with Bader's analysis of the density", "program": "our DFT code", "known_error": "In our tests on over 100 crystals, our DFT code's and VASP's mean charges of an element differed by 0.01 e in the median, and by about 0.3 e at most, in perchlorates, where our DFT code's match a calculation with all the electrons."}, "notes": ["A Bader charge is not an oxidation state: in a salt it's usually smaller, and in an alloy it also counts how the atoms share the space.", "Our own script averages the atoms' charges, and gives any maximum of the density on a bond between two like atoms of a non-metal or metalloid to those atoms.", "The remaining notes are on the crystal's structure and ground state.", "In a wide-gap oxide of Ti, V, Nb, Ta, Mo or W, the gap in r²SCAN is typically 0 to 15% below the measured edge of absorption, by our tests."], "structure": {"cell": {"a": 6.814, "c": 7.749}, "sites": [["K", "2a", 0, 0, 0], ["K", "4d", 0, 0.5, 0.25], ["Nb", "2b", 0, 0, 0.5], ["O", "8i", 0.1402, 0.1402, 0.309], ["O", "8i", 0.2127, 0.2127, 0.478]], "relaxed_in": "r²SCAN", "starting_structure": "a calculated one from the Materials Project"}, "values": {"mean_charges_e": {"K": 0.88, "Nb": 2.76, "O": -0.68}, "mean_basin_volumes_Å3": {"K": 19.0, "Nb": 8.9, "O": 14.2}}, "ground_state": {"method": "r²SCAN", "program": "our DFT code", "energy_above_hull_meV_per_atom": 95, "magnetic_order": "none"}, "run_times": {"this_property": ["Our DFT code, r²SCAN single point with Bader charges (12 atoms, 6×6×6 k-mesh): 11 s on 4 vCPUs (AMD EPYC)."]}}